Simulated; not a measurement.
{"formula": "BaMgSnAs2", "space_group": "Cmc2_1", "property": "band gap under pressure", "method": {"name": "r²SCAN+rVV10, from cells of slightly less and more volume with the shape and atoms relaxed, at 0 K", "program": "dft", "known_error": "In our tests of r²SCAN on nine mostly stiff crystals without moments, the gap's dE/d ln V was on average 1.0 eV from the measured one and its dE/dP 7 meV per GPa, though a soft crystal's error per GPa can be many times that."}, "notes": ["The slopes leave out spin–orbit coupling, which can change them."], "caution": "Some of these results are doubtful; see the notes after them.", "structure": {"cell": {"a": 4.304, "b": 15.207, "c": 9.142}, "sites": [["Ba", "4a", 0, 0.18, 0], ["Mg", "4a", 0, 0.4167, 0.18], ["Sn", "4a", 0, 0.0912, 0.378], ["As", "4a", 0, 0.1809, 0.6379], ["As", "4a", 0, 0.4819, 0.4474]], "relaxed_in": "r²SCAN+rVV10", "starting_structure": "a calculated one from the Open Quantum Materials Database"}, "values": {"gap_slope_with_pressure_meV_per_GPa": -2.3, "gap_slope_with_log_volume_eV": 0.09, "least_direct_gap_slope_with_log_volume_eV": -1.27, "hydrostatic_bulk_modulus_GPa": 37.9}, "ground_state": {"method": "r²SCAN+rVV10", "program": "dft", "energy_above_hull_meV_per_atom": 59, "band_gap_eV": 0.95, "band_gap_with_spin_orbit_eV": 0.93, "magnetic_order": "none"}, "notes_on_the_results": {"notes": ["With 2% less and more volume (steps of 0.02 in ln V), and the shape and atoms relaxed, the pressure changes by +0.79 and −0.73 GPa, which is a bulk modulus of 37.9 GPa. Each 1% of volume changes a by 0.29%, b by 0.50% and c by 0.21%.", "The r²SCAN+rVV10 gap changes by −4 meV when squeezed and by 0 meV when stretched, so dE/d ln V is 0.09 eV and dE/dP is −2.3 meV per GPa. The two sides differ, so that slope is rough.", "The least direct gap changes by +23 meV when squeezed and by −27 meV when stretched, so its dE/d ln V is −1.27 eV and its dE/dP is 33.5 meV per GPa.", "A slope of under 1 eV in the volume is within the method's error, so even its sign is unsure.", "The remaining notes are on the crystal's structure and ground state.", "The crystal's relaxation moved far from the starting structure.", "At its size, the gap in r²SCAN+rVV10 is typically 20 to 40% too narrow, by our tests, and can be under half the real one."]}, "run_times": {"this_property": ["r²SCAN+rVV10 relaxation in a fixed cell, 6 runs (10 atoms, 144 k-points): from 12 s (1 step) to 28 s (5 steps) on 16 vCPUs (AMD EPYC), summing to 2.1 min.", "r²SCAN+rVV10 single point with band energies (10 atoms, 80 k-points, bands at 34 k-points): 25 s on 4 vCPUs (AMD EPYC).", "r²SCAN+rVV10 single point with band energies, 2 runs (10 atoms, 80 k-points, bands at 34 k-points): 9 to 10 s each on 16 vCPUs (AMD EPYC).", "Together these used 41 vCPU-minutes."]}}